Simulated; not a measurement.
{"formula": "MgZnSi2P4", "space_group": "I-4", "property": "electronic permittivity and Born charges", "method": {"name": "HSE06 perturbation theory, with the ions held, on the structure from r²SCAN", "program": "dft", "known_error": "In our tests of HSE06 on 19 crystals without moments, the electronic permittivity was typically 2% from the measured one, and at worst 35% too low."}, "notes": ["Those differ slightly, which adds to the error of any difference between the runs, and can by itself fail a check.", "The indices and the reflectance, at normal incidence, hold well below the gap and above the vibrations, and the polarisability is by Clausius and Mossotti's relation. A single permittivity is a mean over directions, and the single index and the reflectance follow from the mean electronic permittivity. The principal indices are listed lowest first, and the birefringence is their spread.", "Tensors have x along a and y in the plane of a and b, and a Born tensor is that of the atom at its site's listed position, with a row for each direction of the field. An element's sites are numbered in the structure's order.", "The structure's stability wasn't tested in HSE06.", "The remaining notes are on the crystal's structure and ground state.", "The gap in r²SCAN is typically 20 to 30% too narrow, by our tests."], "values": {"electronic_permittivity": 8.17, "refractive_index": 2.86, "principal_refractive_indices": [2.852, 2.852, 2.869], "birefringence": 0.017, "reflectance_below_the_gap": 0.232, "electronic_polarisability_Å3_per_formula_unit": 26.8, "electronic_permittivity_tensor": [[8.14, 0, 0], [0, 8.14, 0], [0, 0, 8.23]], "born_charges_e": [{"site": "Mg", "mean": 1.88, "tensor": [[1.93, 0.12, 0], [-0.12, 1.93, 0], [0, 0, 1.78]]}, {"site": "Zn", "mean": 1.82, "tensor": [[2.03, -0.09, 0], [0.09, 2.03, 0], [0, 0, 1.39]]}, {"site": "Si1", "mean": 2.21, "tensor": [[1.94, -0.18, 0], [0.18, 1.94, 0], [0, 0, 2.77]]}, {"site": "Si2", "mean": 2.24, "tensor": [[2.33, 0.38, 0], [-0.38, 2.33, 0], [0, 0, 2.06]]}, {"site": "P", "mean": -2.04, "tensor": [[-1.97, 0.06, 0.03], [0.18, -2.14, -0.21], [0.01, -0.06, -2.0]]}]}, "structure": {"cell": {"a": 5.525, "c": 10.435}, "sites": [["Mg", "2a", 0, 0, 0], ["Zn", "2c", 0, 0.5, 0.25], ["Si", "2b", 0, 0, 0.5], ["Si", "2d", 0, 0.5, 0.75], ["P", "8g", 0.2201, 0.2413, 0.6289]], "relaxed_in": "r²SCAN", "starting_structure": "a calculated one from the Open Quantum Materials Database"}, "ground_state": {"method": "r²SCAN", "program": "dft", "energy_above_hull_meV_per_atom": 16, "magnetic_order": "none"}, "run_times": {"this_property": ["HSE06 single point (8 atoms, 32 k-points): 9 s on 16 vCPUs (AMD EPYC).", "HSE06 DFPT permittivity and Born charges with their ground state (8 atoms, 32 k-points): 4.5 min on 16 vCPUs (AMD EPYC).", "HSE06 DFPT permittivity and Born charges with their ground state (8 atoms, 5×5×5 k-mesh, 6×6×6 k-mesh for the field's response in a reduced basis, 800-point k-mesh for the sum of the electric susceptibility, 3×3×3 k-mesh for the exact exchange in that response): 8.4 min on 32 vCPUs (AMD EPYC).", "r²SCAN DFPT permittivity and Born charges with their ground state (8 atoms, 32 k-points): 35 s on 4 vCPUs (AMD EPYC).", "r²SCAN DFPT permittivity and Born charges with their ground state (8 atoms, 5×5×5 k-mesh, further k-points of its own for the field's response): 15 s on 16 vCPUs (AMD EPYC).", "Together these used 5.8 vCPU-hours."]}}